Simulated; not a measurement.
{"formula": "Fe3(PO4)2·8H2O", "space_group": "C2/m", "property": "refractive index and optical absorption", "method": {"name": "r²SCAN+U+rVV10 by independent particles, moved to HSE06's gap, without excitons, local fields, phonons or spin–orbit coupling", "program": "dft", "known_error": "We have no test on magnets, and in our tests on 54 other crystals with direct gaps over 1.2 eV, it missed the refractive index measured below the gap by 3% on average."}, "notes": ["In a magnet one shift for all transitions is crude, and those within an ion's own shell, which colour many such crystals, are missing. Local fields would lower the index and the absorption most for light polarised perpendicular to its layers. In our tests on four layered semiconductors, that index less the one within the layers was 0.2 to 0.6 too high, so a large birefringence may be half the real one, and a small one many times too small or of the wrong sign.", "The onsets share the error of HSE06's gap. In our tests on 44 magnetic insulators of 3d metals, HSE06 missed the measured gap, mostly an edge of absorption, by 0.7 eV on average, and was usually too wide.", "The remaining notes are on the crystal's structure and ground state.", "In our tests on oxides, the gap in r²SCAN with a U missed measured ones by 0.5 eV on average, and was about as often too wide as too narrow.", "r²SCAN+U+rVV10 can choose the wrong magnetic order, or give one to a crystal that really has none."], "caution": "The crystal's structure or ground state is in some doubt; see the notes after the results.", "values": {"refractive_index_at_long_wavelengths": 1.63, "electronic_permittivity": 2.66, "refractive_index_at_589_nm": 1.65, "refractive_index_at_589_nm_by_polarisation": {"at 18° from a": 1.63, "along b": 1.64, "at 32° from c": 1.67}, "birefringence_at_long_wavelengths": 0.031, "birefringence_at_589_nm": 0.032, "abbe_number": 62, "onset_of_direct_absorption_at_1_per_μm_eV": 5.45, "onset_above_band_gap_eV": 1.55, "onset_of_direct_absorption_at_10_per_μm_eV": 6.78, "direct_absorption_at_589_nm_per_μm": 0, "efficiency_of_an_ideal_solar_cell_0.5_μm_thick_by_direct_absorption_percent": 0.0}, "measured": ["Measured: refractive index 1.603 (vivianite, at 589 nm).", "Measured: refractive index 1.6 (vivianite, at 589 nm).", "Measured: refractive index 1.579.", "Measured: size of the birefringence 0.062 (vivianite, at 589 nm).", "Measured: size of the birefringence 0.047 (vivianite, at 589 nm, gamma minus alpha; increases as crystal turns blue by oxidation).", "Measured: size of the birefringence 0.047 (vivianite, at 589 nm)."], "structure": {"cell": {"a": 10.027, "b": 13.078, "c": 4.693, "beta": 104.25}, "sites": [["Fe", "2a", 0, 0, 0], ["Fe", "4g", 0, 0.3862, 0], ["H", "8j", 0.0399, 0.2137, 0.2894], ["H", "8j", 0.1295, 0.0845, 0.6343], ["H", "8j", 0.1317, 0.2971, 0.49], ["H", "8j", 0.1905, 0.1318, 0.9463], ["P", "4i", 0.3135, 0, 0.3753], ["O", "4i", 0.1563, 0, 0.3676], ["O", "4i", 0.3919, 0, 0.6985], ["O", "8j", 0.103, 0.1196, 0.7984], ["O", "8j", 0.1045, 0.2695, 0.29], ["O", "8j", 0.157, 0.4014, 0.7803]], "relaxed_in": "r²SCAN+U+rVV10 (U = 2.5 eV on Fe)", "starting_structure": "a measured one from the Crystallography Open Database"}, "ground_state": {"method": "r²SCAN+U+rVV10", "program": "dft", "energy_above_hull_meV_per_atom": 0, "magnetic_order": "ferrimagnetic", "kind_of_order_is_decided_in_this_method": false}, "notes_on_the_results": {"notes": ["Every transition is moved up by 0.63 eV, which makes the least direct gap 3.91 eV, as in HSE06. That is also its band gap, to within 0.02 eV.", "The transition across r²SCAN+U+rVV10's least direct gap, at Γ, is weak: its Kane energy 2|p|²/m is 0.01 eV, as a mean over polarisations. That is summed over the 2 transitions within about 0.03 eV of the lowest. No transition at that point up to 3.0 eV higher has a mean Kane energy of 1 eV.", "Direct absorption that is under 1 per μm, but can still matter in a thick piece, begins at the least direct gap of 3.91 eV.", "Some polarisation reaches 1 per μm at 4.34 eV, and each has done so by 5.68 eV. But they don't all reach it at once until 5.83 eV.", "The remaining notes are on the crystal's structure and ground state.", "The magnetic order is undecided, since the lowest states are too close to rank with confidence.", "In rougher runs, whose k-points may differ, another magnetic order has nearly the lowest one's energy, and a gap in r²SCAN+U+rVV10 that is about 0.4 eV narrower."]}, "run_times": {"this_property": ["HSE06 single point with band energies (37 atoms, 24 k-points, bands at 3 k-points, spin-polarised): 97 s on 16 vCPUs (AMD EPYC).", "r²SCAN+U+rVV10 single point with independent-particle optics, 2 runs (37 atoms, 160 k-points, spin-polarised): 2.9 min (1 k-point for the optics, 65 empty bands) and 14 min (95 empty bands) on 16 vCPUs (AMD EPYC).", "Together these used 5.0 vCPU-hours."]}}